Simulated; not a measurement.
{"molecule": "AlOBr", "what": "The cross section and rate for the ionisation of bromooxoaluminium by electrons, with its polarisability, in the gas", "formula": "AlBrO", "about": "Each species is calculated as one molecule in vacuum, in its lowest form found. Molecules are chosen to fill series, and some have never been made.", "series": ["The ions of MOBr, in the gas", "The ions of Al(O)X, in the gas"], "method": {"structure": "The lowest form found of the neutral, a singlet, from starts that the learned potential OrbMol-v2 proposed. It was relaxed in ωB97X-D3(BJ), in PySCF.", "cross_section": "The binary-encounter-Bethe (BEB) model of Kim and Rudd (Phys. Rev. A 50, 3954), a formula with no fitted constant, on the binding and kinetic energies of Hartree–Fock orbitals from PySCF 2.15.1. Those are in def2-TZVP. The level with the largest share (99%) of the orbital that ωB97X-D3(BJ)'s ion lacks is moved to ωB97M-V's vertical ionisation energy, as is any that lies above that, and the others keep Hartree–Fock's energies, which are often too deep. The rates depend strongly on those levels, so they're rougher than the peak. It's the total over all the ions that a collision gives, but leaves out excitation followed by autoionisation. Orbitals of like energies are listed together. Atoms beyond Ne have that basis uncontracted, and SBKJC core potentials, after Huo and Kim (Chem. Phys. Lett. 319, 576). Ionisation from those cores is left out.", "on_G₀W₀'s_levels": "The same sum, on ωB97X-D3(BJ)'s orbitals in that basis, with their binding energies from PySCF's G₀W₀ (density-fitted, by analytic continuation), and with no level moved. Each estimates a band of the photoelectron spectrum, without spin–orbit coupling, though beyond about 20 eV a real band often breaks up into satellites. Levels that DFT puts deeper than 40 eV only keep DFT's energies, and are marked so. A level's make-up is Löwdin's, in the free atoms' orbitals.", "dipole_and_polarisability": "ωB97M-V without its VV10 term, in PySCF, with all electrons in x2c-TZVPPall and diffuse functions. The polarisability is the electronic part alone, from the dipole in small static fields."}, "checks_against_measurements": ["On 13 measured peak cross sections of main-group molecules (etchants, CO2 and halides of Si, Ga, Ge and Sn), BEB on Hartree–Fock's levels is off by a mean of 1.54 Å² (20.6%), and it misses the limits that were set beforehand (20% in values, 50% in their differences, and 85% of those with the right sign). Its mean signed error is -9.8%, and its largest is 3.71 Å². Its differences between related molecules are 38% off, and 10 of the 11 that are clearly not zero have the right sign. On those 13, BEB on G₀W₀'s levels is off by 22.7%, and misses the limits too. On 7 more (alcohols, oxides of nitrogen and C2H2), which are too few to judge, the two are off by 12.5% and 20.6%, or 16.1% and 19.5% with a rough value for SiMe4.", "The rates, and the cross sections away from the peak, aren't checked.", "On 240 measured photoelectron bands up to 20 eV, of 50 small closed-shell molecules with no metal (matched in order), G₀W₀ is off by a mean of 0.24 eV (1.6%) and at most 1.0 eV, which passes the limit of 3% that was set beforehand. On 58 measured first bands of closed shells, many with heavy atoms, G₀W₀ is off by a mean of 0.15 eV (1.3%) and at most 0.5 eV, which passes the limit of 3% that was set beforehand. Radicals' aren't checked.", "On 16 measured polarisabilities (of hydrides, halides, three metallocenes and OsO4), ωB97M-V is off by a mean of 0.31 Å³ (3.6%), which passes the limit of 6% that was set beforehand, as do its trends. It had no case like this one, so this counts as unchecked."], "vertical_ionisation_energy_eV": {"ωB97M-V": 9.98, "PBE0-D3(BJ)": 9.92, "r²SCAN-D4": 10.02, "B2GP-PLYP-D3(BJ)": 10.13, "CCSD(T)": 10.16}, "Hartree–Fock_orbitals_[binding_eV,kinetic_eV,electrons]": [[11.2, 50.3, 4, "moved to the ionisation energy"], [12.4, 51.8, 2], [13.2, 17.4, 4], [15.6, 18.2, 2], [29.5, 13.3, 2], [31.8, 74.4, 2], [557.2, 794.7, 2]], "BEB_cross_section_Å²": {"10 eV": 0.00339, "12 eV": 0.408, "15 eV": 1.47, "20 eV": 3.54, "30 eV": 6.06, "50 eV": 7.97, "70 eV": 8.28, "100 eV": 7.93, "200 eV": 6.18, "500 eV": 3.57, "1000 eV": 2.15}, "its_peak": {"eV": 69, "Å²": 8.28}, "BEB_rate_coefficient_for_Maxwellian_electrons_m³_per_s": {"kT = 2 eV": {"value": 2.4e-16, "with_the_methods'_highest_and_lowest_ionisation_energies": [2.2e-16, 2.4e-16]}, "kT = 3 eV": {"value": 1.9e-15, "with_the_methods'_highest_and_lowest_ionisation_energies": [1.8e-15, 2e-15]}, "kT = 5 eV": {"value": 1.2e-14, "with_the_methods'_highest_and_lowest_ionisation_energies": [1.2e-14, 1.3e-14]}, "kT = 10 eV": {"value": 6.2e-14, "with_the_methods'_highest_and_lowest_ionisation_energies": [6.1e-14, 6.2e-14]}}, "on_G₀W₀'s_levels": {"G₀W₀_levels_[binding_eV,kinetic_eV,electrons,make-up]": [[10.2, 51.3, 4, "85% O 2p"], [11.3, 53.2, 2, "79% O 2p"], [12.7, 17.4, 4, "92% Br 4p"], [15.0, 17.7, 2, "72% Br 4p"], [25.6, 19.5, 2, "76% Br 4s"], [26.6, 69.7, 2, "75% O 2s"], [521.1, 793.9, 2, "100% O 1s", "DFT's"]], "BEB_cross_section_Å²": {"12 eV": 0.38, "15 eV": 1.61, "20 eV": 3.81, "30 eV": 6.46, "50 eV": 8.44, "70 eV": 8.73, "100 eV": 8.35, "200 eV": 6.48, "500 eV": 3.74, "1000 eV": 2.25}, "its_peak": {"eV": 68, "Å²": 8.73}, "BEB_rate_coefficient_for_Maxwellian_electrons_m³_per_s": {"kT = 2 eV": 2.4e-16, "kT = 3 eV": 2e-15, "kT = 5 eV": 1.3e-14, "kT = 10 eV": 6.6e-14}, "agreement": "Its first level, at 10.24 eV, is 3% above ωB97M-V's vertical ionisation energy. Its peak is 6% above that on Hartree–Fock's levels, and its rate at kT = 3 eV is 6% above theirs."}, "in_ωB97M-V": {"dipole_moment_D": 4.58, "mean_polarisability_Å³": 7.65}, "atoms_in_ωB97X-D3(BJ)_Å": "Al 0.000 0.000 0.000; O 1.488 -0.135 0.546; Br -2.059 0.190 -0.757", "run_times": ["ωB97X-D3(BJ) relaxations of a neutral species, with its vibrations, and its single points in four functionals and with spin–orbit coupling, and its ions at that structure, its Hartree–Fock orbitals and its dipole in small fields, in PySCF (3 atoms): 148 s on 4 vCPUs (AMD EPYC).", "ωB97X-D3(BJ) single points of a neutral and its cation, with the neutral's Hartree–Fock orbitals and G0W0 levels, in PySCF (3 atoms): 37 s on 4 vCPUs (Intel Xeon)."]}